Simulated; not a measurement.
{"formula": "C2HAg2ClN2S2", "space_group": "P2_1/c", "property": "refractive index and optical absorption", "method": {"name": "r²SCAN+rVV10 by independent particles, moved to HSE06's gap, without excitons, local fields, phonons or spin–orbit coupling", "program": "dft", "known_error": "In our tests on 54 crystals with direct gaps over 1.2 eV, it missed the refractive index measured below the gap by 3% on average, while Abbe numbers were about a quarter too high, and absorption near the edge was often only half the measured."}, "notes": ["Local fields, which are strong in a molecule or a molecular ion, would lower the index most along its bonds, and can halve the birefringence.", "The onsets share the error of HSE06's gap. In our tests on 80 compounds of Cu or Ag, HSE06 missed the measured gap by 0.35 eV on average, and was usually too narrow.", "Coordinates of k are in the reciprocal axes of the conventional cell.", "The remaining notes are on the crystal's structure and ground state.", "r²SCAN+rVV10 puts Cu's and Ag's filled d levels too high, so such a compound's gap is typically 0.6 to 1.1 eV too narrow, and can close."], "values": {"refractive_index_at_long_wavelengths": 2.1, "electronic_permittivity": 4.4, "refractive_index_at_589_nm": 2.19, "refractive_index_at_589_nm_by_polarisation": {"at 3° from a": 2.02, "along b": 2.23, "nearly perpendicular to the ab plane": 2.32}, "birefringence_at_long_wavelengths": 0.259, "birefringence_at_589_nm": 0.299, "abbe_number": 14, "onset_of_direct_absorption_at_1_per_μm_eV": 3.24, "onset_above_band_gap_eV": 0.04, "onset_of_direct_absorption_at_10_per_μm_eV": 3.42, "direct_absorption_at_589_nm_per_μm": 0, "efficiency_of_an_ideal_solar_cell_0.5_μm_thick_by_direct_absorption_percent": 2.5}, "structure": {"cell": {"a": 3.841, "b": 11.14, "c": 15.342, "beta": 91.96}, "sites": [["Ag", "4e", 0.0733, 0.0128, 0.4048], ["Ag", "4e", 0.386, 0.2117, 0.2266], ["C", "4e", 0.3927, 0.6451, 0.5987], ["C", "4e", 0.4501, 0.219, 0.5147], ["N", "4e", 0.3452, 0.1843, 0.4357], ["N", "4e", 0.4379, 0.2385, 0.8718], ["H", "4e", 0.2986, 0.5748, 0.6408], ["S", "4e", 0.3303, 0.645, 0.4873], ["S", "4e", 0.3868, 0.1407, 0.6091], ["Cl", "4e", 0.1047, 0.5506, 0.2686]], "relaxed_in": "r²SCAN+rVV10", "starting_structure": "a measured one from the Crystallography Open Database"}, "ground_state": {"method": "r²SCAN+rVV10", "program": "dft", "energy_above_hull_meV_per_atom": 254, "magnetic_order": "none"}, "notes_on_the_results": {"notes": ["Every transition is moved up by 0.83 eV, which makes the least direct gap 3.24 eV, as in HSE06. The band gap in HSE06 is 3.21 eV, and without phonons nothing is absorbed between the two.", "The transition across r²SCAN+rVV10's least direct gap, at a point near k = (0, 0.29, 0), is weak: its Kane energy 2|p|²/m is 0.28 eV, as a mean over polarisations. That is summed over the 2 transitions within about 0.03 eV of the lowest. The first transition at that point whose mean Kane energy is 1 eV or more lies 1.23 eV higher.", "The polarisations' onsets lie close together: their spread, from where one reaches 1 per μm to where all do, is 0.08 eV.", "Up to 10 eV, the mean ε₂, smoothed by 0.1 eV, has peaks of 2.1 at 3.6 eV, 2.9 at 4.6 eV, 4.5 at 6.8 eV and 4.4 at 8.0 eV."]}, "run_times": {"this_property": ["HSE06 single point with band energies (40 atoms, 24 k-points, bands at 5 k-points): 56 s on 32 vCPUs (AMD EPYC).", "r²SCAN+rVV10 single point with independent-particle optics (40 atoms, 24 k-points, 285 bands, k·p interpolation between the k-points): 45 s on 16 vCPUs (AMD EPYC).", "r²SCAN+rVV10 single point with independent-particle optics (40 atoms, 24 k-points, 1 k-point for the optics, 60 empty bands): 26 s on 16 vCPUs (AMD EPYC).", "Together these used 49 vCPU-minutes."]}}